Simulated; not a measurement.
{"series": "Responses to fields and strains: Fluorite oxides with 2 La on cation sites, 2 Sc on cation sites and 2 anion vacancies, in a cell of 32 formula units, stress-free", "what_changes": "the host", "about": "These values are gathered from the members' own records, and the series may have further members that aren't given here. A pair of members is compared in the methods that have both. The methods disagree on it if two put it in opposite orders, each by more than any stated margin, and it's otherwise too close to tell if one is within that margin. Signs are counted likewise. A percentage is null where the mean size is within the margin. Agreement between methods doesn't show that they're right.", "quantities": [{"quantity": "the polar phase's mean static permittivity", "methods_and_checks": ["DFT, for one domain at 0 K, from structures that the learned potential PET-MAD proposed. Each functional has its own relaxations. Against measurements, the static permittivity of stress-free cells in r²SCAN+rVV10 had errors of −31 to +145% (8 values) in HfO2 and its alloys and −11 to +27% (6 values) in ZrO2 and its alloys."], "members": [{"member": "Hf0.5Zr0.5O2", "note": "In every method the polar cell lies 30 to 34% of the way from the pure phase to the tetragonal phase, so its piezoelectric constants can be far from an undistorted one's.", "r²SCAN+rVV10": 25.7, "r²SCAN": 26.4, "PBEsol": 27.4, "LDA": 26.1, "HSE06": 25.3}, {"member": "HfO2", "r²SCAN+rVV10": 21.9, "r²SCAN": 22.7, "PBEsol": 23.4, "LDA": 22.1, "HSE06": 22.0}, {"member": "ZrO2", "note": "Its own record lists a doubt. Of two searches for the stress-free polar phase, before any neutral vacancy was added, the less distorted cell was kept, which lay 11% of the way to another phase or variant. The other, at 34%, was 7 meV per formula unit lower in r²SCAN+rVV10.", "r²SCAN+rVV10": 26.1, "r²SCAN": 26.9, "PBEsol": 27.4, "LDA": 26.3, "HSE06": 25.9}], "agreement": {"margin": 0.3, "all methods": {"on_each_member's_sign": {"agree": 3, "disagree": 0}, "on_each_pair's_order": {"agree": 2, "disagree": 0, "too_close_to_tell": 1}}, "r²SCAN against r²SCAN+rVV10": {"on_each_member's_sign": {"agree": 3, "disagree": 0}, "on_each_pair's_order": {"agree": 3, "disagree": 0}, "mean_difference": 0.767, "mean_absolute_difference_as_percent_of_the_mean_size": 3.1, "mean_absolute_difference_in_changes_between_members_as_percent_of_their_mean_size": 2.4}, "PBEsol against r²SCAN+rVV10": {"on_each_member's_sign": {"agree": 3, "disagree": 0}, "on_each_pair's_order": {"agree": 2, "disagree": 0, "too_close_to_tell": 1}, "mean_difference": 1.5, "mean_absolute_difference_as_percent_of_the_mean_size": 6.1, "mean_absolute_difference_in_changes_between_members_as_percent_of_their_mean_size": 9.5}, "LDA against r²SCAN+rVV10": {"on_each_member's_sign": {"agree": 3, "disagree": 0}, "on_each_pair's_order": {"agree": 2, "disagree": 0, "too_close_to_tell": 1}, "mean_difference": 0.267, "mean_absolute_difference_as_percent_of_the_mean_size": 1.1, "mean_absolute_difference_in_changes_between_members_as_percent_of_their_mean_size": 4.8}, "HSE06 against r²SCAN+rVV10": {"on_each_member's_sign": {"agree": 3, "disagree": 0}, "on_each_pair's_order": {"agree": 3, "disagree": 0}, "mean_difference": -0.167, "mean_absolute_difference_as_percent_of_the_mean_size": 0.9, "mean_absolute_difference_in_changes_between_members_as_percent_of_their_mean_size": 11.9}}}, {"quantity": "the polar phase's e33, in C/m²", "methods_and_checks": ["DFT, for one domain at 0 K, from structures that the learned potential PET-MAD proposed. Each functional has its own relaxations. Signs are for an axis along the polarisation, as counted from the fluorite structure. This quantity wasn't checked against measurements in HfO2 or ZrO2."], "members": [{"member": "Hf0.5Zr0.5O2", "note": "In every method the polar cell lies 30 to 34% of the way from the pure phase to the tetragonal phase, so its piezoelectric constants can be far from an undistorted one's.", "r²SCAN": -0.56, "PBEsol": -0.48, "LDA": -0.28, "HSE06": -0.54}, {"member": "HfO2", "r²SCAN": -1.4, "PBEsol": -1.41, "LDA": -1.55, "HSE06": -1.43}, {"member": "ZrO2", "note": "Its own record lists a doubt. Of two searches for the stress-free polar phase, before any neutral vacancy was added, the less distorted cell was kept, which lay 11% of the way to another phase or variant. The other, at 34%, was 7 meV per formula unit lower in r²SCAN+rVV10.", "r²SCAN": -1.26, "PBEsol": -1.28, "LDA": -1.5, "HSE06": -1.18}]}, {"quantity": "the polar phase's d33 with its plane clamped, in pm/V", "methods_and_checks": ["DFT, for one domain at 0 K, from structures that the learned potential PET-MAD proposed. Each functional has its own relaxations. Signs are for an axis along the polarisation, as counted from the fluorite structure. This quantity wasn't checked against measurements in HfO2 or ZrO2."], "members": [{"member": "Hf0.5Zr0.5O2", "note": "In every method the polar cell lies 30 to 34% of the way from the pure phase to the tetragonal phase, so its piezoelectric constants can be far from an undistorted one's.", "r²SCAN": -1.38, "PBEsol": -1.1, "LDA": -0.41, "HSE06": -1.36}, {"member": "HfO2", "r²SCAN": -3.82, "PBEsol": -3.99, "LDA": -4.21, "HSE06": -3.88}, {"member": "ZrO2", "note": "Its own record lists a doubt. Of two searches for the stress-free polar phase, before any neutral vacancy was added, the less distorted cell was kept, which lay 11% of the way to another phase or variant. The other, at 34%, was 7 meV per formula unit lower in r²SCAN+rVV10.", "r²SCAN": -3.59, "PBEsol": -3.76, "LDA": -4.19, "HSE06": -3.26}]}, {"quantity": "the tetragonal phase's mean static permittivity", "methods_and_checks": ["DFT, for one domain at 0 K, from structures that the learned potential PET-MAD proposed. Each functional has its own relaxations. Against measurements, the static permittivity of stress-free cells in r²SCAN+rVV10 had errors of −31 to +145% (8 values) in HfO2 and its alloys and −11 to +27% (6 values) in ZrO2 and its alloys."], "members": [{"member": "Hf0.5Zr0.5O2", "note": "In every method the tetragonal cell has distorted with the cell's own period, and only 62 to 71% of the Hf and Zr that could have eight bonds keep them. That can halve its permittivity.", "r²SCAN+rVV10": 32.6, "r²SCAN": 33.7, "PBEsol": 33.8, "LDA": 32.8, "HSE06": 31.7}, {"member": "HfO2", "note": "In every method the tetragonal cell has distorted with the cell's own period, and only 38 to 52% of the Hf and Zr that could have eight bonds keep them. That can halve its permittivity.", "r²SCAN+rVV10": 34.4, "r²SCAN": 36.1, "PBEsol": 33.7, "LDA": 34.2, "HSE06": 31.5}, {"member": "ZrO2", "note": "In every method the tetragonal cell has distorted with the cell's own period, and only 43 to 71% of the Hf and Zr that could have eight bonds keep them. That can halve its permittivity. In r²SCAN+rVV10 the tetragonal cell would deform if it were wholly free, so its permittivity is only that of a held cell. The other methods weren't tested for that. The tetragonal phase's atoms moved further after its cell was relaxed, which leaves a stress of 0.4 GPa in PBEsol.", "PBEsol": 45.8, "LDA": 47.6, "HSE06": 32.4}]}, {"quantity": "the monoclinic phase's mean static permittivity", "methods_and_checks": ["DFT, for one domain at 0 K, from structures that the learned potential PET-MAD proposed. Each functional has its own relaxations. Against measurements, the static permittivity of stress-free cells in r²SCAN+rVV10 had errors of −31 to +145% (8 values) in HfO2 and its alloys and −11 to +27% (6 values) in ZrO2 and its alloys."], "members": [{"member": "Hf0.5Zr0.5O2", "r²SCAN+rVV10": 19.5, "r²SCAN": 19.4, "PBEsol": 19.8, "LDA": 19.0, "HSE06": 18.6}, {"member": "HfO2", "r²SCAN+rVV10": 18.5, "r²SCAN": 18.3, "PBEsol": 18.7, "LDA": 18.1, "HSE06": 17.5}, {"member": "ZrO2", "r²SCAN+rVV10": 20.7, "r²SCAN": 20.6, "PBEsol": 20.9, "LDA": 20.0, "HSE06": 19.7}], "agreement": {"margin": 0.2, "all methods": {"on_each_member's_sign": {"agree": 3, "disagree": 0}, "on_each_pair's_order": {"agree": 3, "disagree": 0}}, "r²SCAN against r²SCAN+rVV10": {"on_each_member's_sign": {"agree": 3, "disagree": 0}, "on_each_pair's_order": {"agree": 3, "disagree": 0}, "mean_difference": -0.133, "mean_absolute_difference_as_percent_of_the_mean_size": 0.7, "mean_absolute_difference_in_changes_between_members_as_percent_of_their_mean_size": 4.5}, "PBEsol against r²SCAN+rVV10": {"on_each_member's_sign": {"agree": 3, "disagree": 0}, "on_each_pair's_order": {"agree": 3, "disagree": 0}, "mean_difference": 0.233, "mean_absolute_difference_as_percent_of_the_mean_size": 1.2, "mean_absolute_difference_in_changes_between_members_as_percent_of_their_mean_size": 4.5}, "LDA against r²SCAN+rVV10": {"on_each_member's_sign": {"agree": 3, "disagree": 0}, "on_each_pair's_order": {"agree": 3, "disagree": 0}, "mean_difference": -0.533, "mean_absolute_difference_as_percent_of_the_mean_size": 2.7, "mean_absolute_difference_in_changes_between_members_as_percent_of_their_mean_size": 13.6}, "HSE06 against r²SCAN+rVV10": {"on_each_member's_sign": {"agree": 3, "disagree": 0}, "on_each_pair's_order": {"agree": 3, "disagree": 0}, "mean_difference": -0.967, "mean_absolute_difference_as_percent_of_the_mean_size": 4.9, "mean_absolute_difference_in_changes_between_members_as_percent_of_their_mean_size": 4.5}}}]}